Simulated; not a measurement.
{"film": "amorphous In–Ga–Zn oxide (In:Ga:Zn = 1:3:2)", "defect": "an oxygen vacancy", "method": "Plane-wave PAW DFT in VASP 6.6.1, with the potentials In_d, Ga_d_GW, Zn, O and H, at 450 eV, in a periodic amorphous cell of about 72 metal atoms, made self-consistent at the one k-point (¼, ¼, ¼). Each run begins with a rough one in PBEsol, which in a charged cell gives a BRMIX warning, as it starts from neutral atoms. Every run is a single point at a structure that r²SCAN relaxed in our DFT code, in a cell that a learned potential had quenched. A defect's structure is a minimum from a search about one site. It needn't be the lowest there, nor its charge the stable one. The cell has one defect for about 100 O, and a uniform background cancels any charge. Its O are matched to the perfect film's by the least movement, which also names any vacant site, and a distance from the defect is from the nearest of that site and its H. The O K edge is the absorption of X-rays by one O's 1s electron, in the dipole approximation, as the mean of three polarisations. The cell is made self-consistent, without spin, with a whole 1s electron or half of one taken from that O and from the cell, in the meta-GGA r²SCAN or LAK. With that density held, the empty levels are found at four special k-points. A line's energy is its level, plus the cost in total energy of the whole hole in the same functional, plus one constant for each method, which puts crystalline ZnO's highest peak at 537.6 eV, the median of seven published spectra, which span 1.1 eV. Lines are Gaussians, 1 eV wide at half height, and there are no vibrations or excitations of a second electron. Everything is for 528 to 548 eV. The edge is where the cross-section first reaches 0.25 Mb, the mean energy is weighted by it, and a peak is a maximum that stands out by 3% of the highest. An initial-state shift is the depth of r²SCAN's 1s level with no hole, less the mean in the perfect cell. For that, the levels of the half of the atoms that lie furthest from the defect are aligned with the perfect cell's. The O is the hydroxyl's, or at a vacancy the one within 4 Å whose level the vacancy changes most, up or down. It's compared with the O at the same site of the perfect film. A film's spectrum would be the mean over all its O. In, Ga and Zn count as bonded to O within 2.65, 2.35 and 2.5 Å, and to H within 2.45, 2.2 and 2.25, and H to O within 1.3.", "film's_making": "The film is modelled by 8 cubic, periodic and stoichiometric cells of 168 atoms, with no surface and no hydrogen of their own. A learned potential cooled each from a melt, at 10 K/ps from 1,900 to 700 K, at no pressure. r²SCAN relaxed the cells to zero pressure, though a cube keeps a shear stress of about 1 GPa, and aged them: it put a vacancy (neutral, and +2) or a proton at each O, or a hydride beside each metal atom, relaxed, undid that and relaxed again, and kept any form that was over 0.04 eV lower with no O–O or metal–metal bond. A wider search can still find lower ones. A sputtered or ALD film isn't made so, and its structure may differ.", "known_errors": "At three sites in r²SCAN with a whole hole, a 3×3×3 mesh in place of the four k-points changed the cross-section by 1% on average, and moved the edge and peaks by at most 0.1 eV, though a faint peak can come or go. No larger cell was tried, and no second code has repeated a spectrum.", "lab_check": "Six measured peaks of crystalline β-Ga₂O₃, In₂O₃ and Mg(OH)₂ were compared with our nearest ones. On the scale that we had fixed beforehand, from the highest peaks of ZnO and MgO, r²SCAN's with a whole hole were 1.0 eV off on average, or 30% of the peaks' spacing, which misses our bar of 15%. That matched different peaks of MgO, so after seeing the spectra we set the scale here on ZnO alone. On it the miss is 0.5 eV (15%) with a whole hole in either functional, which is no fresh test. Half a hole does as well on the oxides, but gives no separate first peak in the hydroxide. The heights weren't checked, and we found no measured spectrum of a film like these or of a defect.", "series": "O K edges: oxygen vacancies in amorphous In–Ga–Zn oxide (In:Ga:Zn = 1:3:2)", "cell": {"name": "cell 3, site 142", "atoms_with_no_defect": "In12 Ga36 Zn24 O96", "side_Å": 12.78, "film's_density_g/cm³": 5.48}, "charge": "0", "metals_about_the_vacant_site_in_the_perfect_film": "In2GaZn", "atoms_within_4_Å_of_the_defect_or_described_below,_by_their_numbers_in_this_cell,_xyz_in_Å": "the vacant site: 0.00 0.00 0.00; In 9: 1.03 0.51 -0.87; Ga 28: -0.63 -1.46 -0.17; In 11: -0.63 1.08 2.14; O 127: -2.38 -0.88 -0.05; Zn 48: -2.28 0.82 -0.91; O 114: -1.42 2.18 0.30; O 149: -0.38 -2.65 1.22; O 83: 2.93 0.56 0.07; O 115: 2.16 -2.09 -0.38; O 129: 0.84 2.61 -1.32; O 82: -0.51 -2.51 -1.70; O 122: -1.87 0.28 -2.71; O 95: 1.05 0.53 -3.10; O 125: 0.95 -0.04 3.19; O 152: 1.07 2.37 2.18; O 102: -2.22 -0.13 2.58; Ga 21: -0.62 3.62 -0.74; Ga 31: 3.66 -1.05 -0.42; In 6: 1.56 -3.31 1.37; Ga 17: -3.41 -1.16 1.54; Zn 54: -1.75 -1.77 -3.07", "O": "atom 114", "is": "the most changed O within 4 Å", "neighbours_(and_how_many_O_each_metal_has)": "Ga at 1.91 Å (4 O), Ga at 1.95 Å (4 O), Zn at 2.01 Å (4 O), In at 2.29 Å (5 O)", "from_the_defect_Å": 2.62, "in_the_perfect_film": "Ga at 1.88 Å (4 O), Ga at 1.91 Å (4 O), Zn at 2.00 Å (5 O), In at 2.30 Å (5 O)", "moved_from_there_Å": 0.09, "initial-state_shift_in_r²SCAN_eV": 0.97, "of_which_the_change_from_the_perfect_film_eV": 0.33, "absorption_in_the_perfect_film": {"cross-section_in_Mb_at_every_0.5_eV_from_528_eV": {"r²SCAN, whole hole": "0.00 0.00 0.00 0.00 0.00 0.00 0.00 0.00 0.02 0.10 0.28 0.54 0.79 0.99 1.02 0.84 0.81 1.02 1.23 1.27 1.13 1.04 0.94 0.75 0.58 0.49 0.43 0.37 0.35 0.33 0.32 0.33 0.35 0.35 0.33 0.32 0.33 0.35 0.36 0.33 0.31", "r²SCAN, half a hole": "0.00 0.00 0.00 0.00 0.00 0.00 0.00 0.02 0.06 0.16 0.31 0.48 0.64 0.81 0.84 0.75 0.75 0.91 1.21 1.41 1.48 1.46 1.31 1.06 0.86 0.74 0.61 0.52 0.48 0.43 0.42 0.43 0.44 0.42 0.39 0.39 0.42 0.43 0.40 0.36 0.35", "LAK, whole hole": "0.00 0.00 0.00 0.00 0.00 0.00 0.00 0.00 0.03 0.11 0.30 0.55 0.78 0.96 0.95 0.79 0.81 1.05 1.24 1.23 1.05 0.97 0.89 0.70 0.55 0.48 0.42 0.37 0.35 0.33 0.31 0.33 0.35 0.34 0.32 0.30 0.32 0.34 0.35 0.33 0.30"}, "peaks_in_eV_(and_Mb)": {"r²SCAN, whole hole": "534.8 (1.04), 537.3 (1.29), 546.8 (0.36)", "r²SCAN, half a hole": "534.8 (0.86), 538.2 (1.48)", "LAK, whole hole": "534.7 (0.99), 537.2 (1.27), 544.1 (0.35), 546.8 (0.35)"}, "edge_eV": {"r²SCAN, whole hole": 532.93, "r²SCAN, half a hole": 532.81, "LAK, whole hole": 532.89}, "mean_energy_eV": {"r²SCAN, whole hole": 538.81, "r²SCAN, half a hole": 539.22, "LAK, whole hole": 538.79}}, "absorption_with_the_defect": {"cross-section_in_Mb_at_every_0.5_eV_from_528_eV": {"r²SCAN, whole hole": "0.00 0.00 0.00 0.00 0.00 0.00 0.00 0.01 0.06 0.25 0.44 0.54 0.76 1.00 1.03 0.87 0.84 0.99 1.22 1.32 1.12 0.89 0.83 0.69 0.55 0.52 0.47 0.39 0.35 0.34 0.32 0.32 0.34 0.35 0.32 0.32 0.32 0.32 0.30 0.30 0.29", "r²SCAN, half a hole": "0.00 0.00 0.00 0.00 0.00 0.00 0.00 0.03 0.16 0.35 0.42 0.49 0.65 0.83 0.86 0.75 0.78 0.97 1.33 1.53 1.42 1.32 1.16 0.95 0.85 0.74 0.61 0.51 0.48 0.45 0.42 0.43 0.43 0.40 0.38 0.40 0.39 0.37 0.36 0.34 0.32", "LAK, whole hole": "0.00 0.00 0.00 0.00 0.00 0.00 0.00 0.01 0.08 0.27 0.43 0.53 0.74 0.94 0.96 0.84 0.84 1.00 1.22 1.27 1.04 0.84 0.78 0.65 0.52 0.50 0.45 0.39 0.35 0.34 0.32 0.31 0.34 0.34 0.32 0.31 0.31 0.30 0.29 0.29 0.28"}, "peaks_in_eV_(and_Mb)": {"r²SCAN, whole hole": "534.8 (1.05), 537.4 (1.33)", "r²SCAN, half a hole": "534.8 (0.88), 537.5 (1.53)", "LAK, whole hole": "534.8 (0.98), 537.3 (1.28), 544.2 (0.35)"}, "edge_eV": {"r²SCAN, whole hole": 532.49, "r²SCAN, half a hole": 532.21, "LAK, whole hole": 532.45}, "mean_energy_eV": {"r²SCAN, whole hole": 538.63, "r²SCAN, half a hole": 538.99, "LAK, whole hole": 538.62}}, "change_from_the_perfect_film_eV": {"edge": {"r²SCAN, whole hole": -0.43, "r²SCAN, half a hole": -0.6, "LAK, whole hole": -0.45}, "mean energy": {"r²SCAN, whole hole": -0.18, "r²SCAN, half a hole": -0.23, "LAK, whole hole": -0.17}}, "run_times": ["r²SCAN ground state, with core levels and field gradients, in VASP, 2 runs (167 to 168 atoms): 757 to 768 s each on 16 vCPUs (AMD EPYC).", "r²SCAN single point with a core hole, and its absorption at that density, in VASP, 2 runs (167 to 168 atoms): 1,322 to 2,247 s each on 16 vCPUs (AMD EPYC).", "r²SCAN single point with half a core hole, and its absorption at that density, in VASP, 2 runs (167 to 168 atoms): 2,070 to 2,533 s each on 16 vCPUs (AMD EPYC, Intel Xeon).", "LAK single point with a core hole, and its absorption at that density, in VASP, 2 runs (167 to 168 atoms): 1,600 to 2,679 s each on 16 vCPUs (AMD EPYC).", "LAK ground state, with core levels and field gradients, in VASP, 2 runs (167 to 168 atoms): 956 to 1,078 s each on 16 vCPUs (AMD EPYC)."]}